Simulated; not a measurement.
{"formula": "V5S8", "space_group": "P-1", "property": "relaxed structure and formation energy", "method": {"name": "r²SCAN", "program": "dft", "known_error": "On magnetic metals in our tests, it missed measured formation enthalpies by 0.08 eV per atom and volumes by 2% on average. Its competing phases and elements may have used any of our builds. Put on one zero, their energies agreed within 0.13 meV per atom in nine of ten, but about one magnetic run in fifty ended in another state."}, "notes": ["DFT took every step of the relaxation. No distortion of lower symmetry was looked for, except any that an order of spins or orbitals brings, so the crystal may be unstable against one.", "The hull is built from a list of measured and predicted phases of these elements, in the same method. Most of those were relaxed by a learned potential and then loosely by DFT, which in a few left the potential's cell as it was.", "In our tests the cohesive energies of 22 transition metals missed by 0.4 eV per atom on average, and a compound carries its elements' errors in proportion.", "The states at the Fermi level are averaged over about 0.1 eV.", "A label such as V1 counts that element's sites, in the structure's order.", "The formation energy is relative to bcc V and orthorhombic S₈.", "Without a U, r²SCAN can turn an insulating sulfide or selenide with moments into a metal, as r²SCAN did GaV₄S₈ in our tests, though most such metals had no gap in HSE06 either.", "r²SCAN can give a metal moments that are too large, or that the real one lacks, and can choose the wrong order.", "r²SCAN's large moments on V made several metals' volumes over 5% too large in our tests."], "structure": {"cell": {"a": 8.809, "b": 8.87, "c": 10.122, "alpha": 68.02, "beta": 67.74, "gamma": 82.59}, "sites": [["V", "1a", 0, 0, 0], ["V", "1c", 0, 0.5, 0], ["V", "1d", 0.5, 0, 0], ["V", "2i", -0.0156, 0.4867, 0.6972], ["V", "2i", 0.2421, 0.7427, 0.5019], ["V", "2i", 0.2566, 0.2385, 0.1546], ["V", "2i", 0.2592, 0.2487, 0.8406], ["V", "2i", 0.2676, 0.2341, 0.5021], ["V", "2i", 0.4987, 0.014, 0.3293], ["S", "2i", 0.0423, 0.2085, 0.082], ["S", "2i", 0.0522, 0.2064, 0.7513], ["S", "2i", 0.0524, 0.2217, 0.4067], ["S", "2i", 0.1953, 0.5271, 0.4321], ["S", "2i", 0.2134, 0.5362, 0.0777], ["S", "2i", 0.2081, 0.5386, 0.7514], ["S", "2i", 0.2923, 0.954, 0.5816], ["S", "2i", 0.2928, 0.9584, 0.9168], ["S", "2i", 0.291, 0.9557, 0.2506], ["S", "2i", 0.4544, 0.2889, 0.2507], ["S", "2i", 0.4631, 0.2835, 0.5878], ["S", "2i", 0.4627, 0.2876, 0.9202]], "relaxed_in": "r²SCAN", "before_relaxation": {"source": "a guess, made by putting other elements into another crystal's structure, and relaxing or resizing it with learned potentials", "space_group": "P-1", "cell": {"a": 8.835, "b": 8.861, "c": 10.03, "alpha": 68.01, "beta": 67.43, "gamma": 81.27}, "sites": [["V", "1a", 0, 0, 0], ["V", "1c", 0, 0.5, 0], ["V", "1d", 0.5, 0, 0], ["V", "2i", 0.0036, 0.4912, 0.6935], ["V", "2i", 0.2446, 0.746, 0.4967], ["V", "2i", 0.2565, 0.244, 0.151], ["V", "2i", 0.2585, 0.2472, 0.8412], ["V", "2i", 0.2674, 0.2374, 0.5046], ["V", "2i", 0.4996, 0.0115, 0.3461], ["S", "2i", 0.0417, 0.2093, 0.0838], ["S", "2i", 0.0487, 0.21, 0.7507], ["S", "2i", 0.0554, 0.2246, 0.4076], ["S", "2i", 0.1928, 0.5255, 0.4314], ["S", "2i", 0.2093, 0.5357, 0.0808], ["S", "2i", 0.2165, 0.5413, 0.7526], ["S", "2i", 0.285, 0.9514, 0.5882], ["S", "2i", 0.2982, 0.9596, 0.9121], ["S", "2i", 0.2975, 0.9629, 0.2502], ["S", "2i", 0.4499, 0.2894, 0.2526], ["S", "2i", 0.4615, 0.2837, 0.59], ["S", "2i", 0.4647, 0.2898, 0.9165]]}}, "values": {"formation_energy_eV_per_atom": -1.174, "energy_above_hull_meV_per_atom": 26, "cohesive_energy_eV_per_atom": 4.79, "band_gap_eV": 0.0, "states_at_fermi_level_per_eV_per_atom": 0.28, "unenhanced_sommerfeld_coefficient_mJ_per_K2_per_mol_of_atoms": 0.67, "density_g_per_cm3": 3.75, "volume_Å3_per_atom": 17.4, "magnetic_order": "ferrimagnetic", "kind_of_order_is_decided_in_this_method": true, "net_moment_μB_per_formula_unit": 1.74, "dimensions_of_bonding": 3, "is_polar": false, "nearest_neighbours_Å": {"V–S": 2.24}, "neighbours": {"V1, V2, V4, V7 and V9": "6 S at 2.24 to 2.54 Å and 2 V at 2.92 to 3.17 Å [VS₆ octahedron, uneven bonds, angles 80 to 98°]", "V3": "6 S (2 at 2.39, 2 at 2.40 and 2 at 2.43 Å) [VS₆ octahedron]", "V5": "6 S at 2.40 to 2.45 Å and 2 V at 2.96 and 3.04 Å [VS₆ octahedron, angles 85 to 96°]", "V6": "6 S at 2.30 to 2.48 Å and 3 V (1 at 3.14, 1 at 3.21 and 1 at 3.28 Å) [VS₆ octahedron, angles 85 to 97°]", "V8": "6 S at 2.32 to 2.49 Å and 1 V at 3.14 Å [VS₆ octahedron, angles 82 to 97°]", "S1, S6, S7, S8, S9 and S11": "4 V at 2.32 to 2.47 Å", "S2 and S3": "4 V at 2.38 to 2.47 Å", "S4": "4 V at 2.40 to 2.54 Å", "S5 and S10": "3 V at 2.24 to 2.48 Å", "S12": "3 V (1 at 2.30, 1 at 2.33 and 1 at 2.39 Å)"}, "lowest_mixture_of_other_formulas": [{"formula": "V3S4", "space_group": "C2/m", "share_of_atoms": 0.808, "formation_energy_eV_per_atom": -1.304, "structure_is_from": "the Materials Project"}, {"formula": "VS4", "space_group": "C2/c", "share_of_atoms": 0.192, "formation_energy_eV_per_atom": -0.657, "structure_is_from": "the Materials Project"}], "energy_above_that_mixture_meV_per_atom": 6}, "measured": ["Measured on V5S8 (C2/m): density 3.9 g/cm³ (single crystal, F2/m setting, measured density)."], "notes_on_the_results": {"notes": ["Through its 6 S, each V shares faces with 0 to 2 V, edges with 0 to 6 V, and corners with 2 to 12 V (V–S–V 127 to 137°).", "Started from a learned potential's guess instead, DFT ends with 8 of the 39 atoms over 0.15 Å from the places that are given, by up to 0.32 Å for V, and with other spins. That is 69 meV higher for all 39 atoms together, though on another k-mesh.", "The crystal lies 26 meV per atom above another structure of this formula, in space group C2/m. That structure has a formation energy of −1.200 eV per atom and 17.4 Å³ per atom, and is listed with 26 atoms in its primitive cell. On its own mesh of k-points, that structure's gap is 0.2 eV in r²SCAN (a full calculation may find another magnetic order, and a gap that differs by about 1 eV).", "The relaxed crystal is itself among the listed phases, one built by analogy."]}, "run_times": {"relaxation_and_ground_state": ["The learned potential PET-OMat, first guess at the structure, which DFT may not use (39 atoms): 11 s on 4 vCPUs (AMD EPYC).", "r²SCAN single point (39 atoms, 18 k-points, spin-polarised): 7.6 min on 16 vCPUs (AMD EPYC).", "r²SCAN relaxation, 20 runs (spin-polarised): from 56 s (39 atoms, 3×3×3 k-mesh, 7 steps) to 14 min (78 atoms, 40 k-points, 10 steps) on 16 vCPUs, summing to 1.8 h.", "r²SCAN single point, 194 runs: from 19 s (39 atoms, 18 k-points, spin-polarised) to 5.4 min (78 atoms, 90 k-points, spin-polarised) on 16 vCPUs, summing to 5.4 h.", "r²SCAN single point with band energies, 3 runs (39 atoms, 144 k-points, spin-polarised): from 1.9 min (bands at 30 k-points) to 3.1 min (bands at 202 k-points) on 16 vCPUs (AMD EPYC), summing to 7.8 min.", "Together these used 120 vCPU-hours."]}}